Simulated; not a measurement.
{"reaction": "CuF2 → CuF + F", "what": "Loss of F from copper difluoride as a radical, in the gas", "about": "Each species is calculated as one uncharged molecule in vacuum, in its lowest form found, whatever its form in a real solid, liquid or vapour. Molecules are chosen to fill series, and some have never been made.", "series": ["Loss of F from MF2 as a radical, in the gas", "Loss of X from CuX2 as a radical, in the gas"], "method": {"program": "The DFT code, in Gaussian basis sets, with all electrons and scalar relativity (X2C).", "structures": "Shapes, conformers and spins were searched with the learned potential OrbMol-v2. The lowest few of each spin were then relaxed in PBE0-D3(BJ), which also gave the harmonic vibrations. That used x2c-TZVPPall on C and H, and the energies' basis on other atoms.", "energies": "Single points on those structures, each with a search for lower electronic states, in x2c-TZVPPall (quadruple zeta from K on) with added diffuse functions, and with no counterpoise correction. Open shells are unrestricted, and so is a singlet where that lowers it. Each species has the spin that is lowest in ωB97M-V, which is the main method. ωB97M(2) is a double hybrid. Its second-order term can fail badly for a partly filled d shell, above all in the first row.", "CCSD(T)": "On restricted Hartree–Fock orbitals, in x2c-TZVPPall, plus MP2's change on going to x2c-QZVPPall with added diffuse functions. Hf to Hg instead have cc-pwCVTZ-PP and cc-pwCVQZ-PP, with core potentials. The valence is correlated, with any shells just under it, and the rest is frozen. It isn't extrapolated to a complete basis.", "thermal_terms": "An ideal gas at 1 bar, of rigid rotors with PBE0-D3(BJ)'s unscaled harmonic vibrations. The entropy of modes under about 100 cm⁻¹ is damped by Grimme's formula. Only one conformer counts, so entropies and free energies of floppy molecules are rough. All the methods share these terms, and the spin–orbit shift.", "charges_and_bond_orders": "Intrinsic charges and spin populations come from the DFT code's own form of intrinsic atomic orbitals, and bond orders are Wiberg–Mayer indices in similar orbitals.", "spin_orbit_coupling": "Only degenerate radicals' first-order lowering is counted, from their PBE0 orbitals, or for a free atom from the DFT code's built-in PBE atom."}, "check_against_measurements": "On 30 measured transition metals' bond enthalpies (nearly all to F, Cl or methyl, and none of them to Zr or Hf), ωB97M-V is off by a mean of 18 kJ/mol (4.8%), and passes the marks that were set beforehand. Its changes between like molecules are 23% off, and 47 of the 49 clear ones have the right sign. The other methods' mean errors are PBE0-D3(BJ) 3.7%, r²SCAN-D4 6.2%, ωB97M(2) 5.3%, CCSD(T) 3.8% on 25. CCSD(T)'s leaves out 1 case with a free Cu atom or opposed spins, withheld by a rule made after this check showed that such values can be far off.", "check_of_the_search": "Of 139 random reactions that were searched again, with 2.5 times the effort and other random starts, 0 of 263 species and 2 of 32 saddles came out over 4 kJ/mol lower. The largest fall in a barrier was 41 kJ/mol (13%). The reaction enthalpies moved by a mean of 0.1 kJ/mol (0.04%). That leaves out 1 whose repeat hadn't ended.", "doubts": ["Some of these results are doubtful; see the notes after them."], "products_less_reactants": {"enthalpy_at_298_K_kJ_per_mol": {"ωB97M-V": 361.6, "PBE0-D3(BJ)": 366.4, "r²SCAN-D4": 387.0, "ωB97M(2)": 333.0, "CCSD(T)": 370.9}, "agreement": "The 5 values agree on its sign. They span 54 kJ/mol, or 15% of ωB97M-V's.", "its_parts_kJ_per_mol": {"ωB97M-V electronic energy": 366.9, "spin–orbit shift": -1.7, "PBE0-D3(BJ) zero-point energy": -7.0, "heating to 298 K": 3.3}, "PBE0-D3(BJ)_entropy_at_298_K_J_per_mol_K": 129, "ωB97M-V_Gibbs_energy_at_1_bar_kJ_per_mol": {"298 K": 323, "500 K": 297, "700 K": 271}, "D3(BJ)_dispersion's_part_of_PBE0's_value_kJ_per_mol": 1.0}, "the_broken_bond_in_PBE0-D3(BJ)": {"ligand": "F", "distances_Å": {"Cu–F": 1.717}, "bond_order": 0.44, "relaxed_force_constant_N_per_m": 429, "ligand's_intrinsic_charge_e": -0.74, "ligand's_Bader_charge_e": -0.69, "electronic_energy_to_part_the_unrelaxed_fragments_kJ_per_mol": 374, "their_relaxation_afterwards_kJ_per_mol": {"the rest": -1, "the ligand": 0}}, "ceilings_on_the_rate": {"method": "A rough ceiling, as no path was searched: the equilibrium constant, times the rate at which the two products would rejoin if every collision of hard spheres 5 Å across did so, and at most kT/h. A barrier to rejoining, a change of spin or the need to line up makes the real rate lower, perhaps by powers of ten. It's the forward rate alone, in the high-pressure limit, so a small molecule at a reactor's pressure can be far slower, and a surface far faster. The rates aren't checked against measurements, and an error of 10 kJ/mol changes one 8-fold at 300 °C. The methods share their entropies, whose error can be tenfold too, and isn't in the spread.", "200 °C": {"log10_of_the_rate_per_s": {"ωB97M-V": -23.2, "PBE0-D3(BJ)": -23.7, "r²SCAN-D4": -26.0, "ωB97M(2)": -20.0, "CCSD(T)": -24.2}, "spread_across_methods_in_powers_of_ten": 6.0, "in_ωB97M-V": {"set_by": "the products' parting", "ΔH_kJ_per_mol": 362, "log10_of_the_prefactor_of_exp(−ΔH/RT)_per_s": 16.8}}, "300 °C": {"log10_of_the_rate_per_s": {"ωB97M-V": -16.2, "PBE0-D3(BJ)": -16.7, "r²SCAN-D4": -18.5, "ωB97M(2)": -13.6, "CCSD(T)": -17.1}, "spread_across_methods_in_powers_of_ten": 4.9, "in_ωB97M-V": {"set_by": "the products' parting", "ΔH_kJ_per_mol": 362, "log10_of_the_prefactor_of_exp(−ΔH/RT)_per_s": 16.8}}, "400 °C": {"log10_of_the_rate_per_s": {"ωB97M-V": -11.4, "PBE0-D3(BJ)": -11.7, "r²SCAN-D4": -13.3, "ωB97M(2)": -9.1, "CCSD(T)": -12.1}, "spread_across_methods_in_powers_of_ten": 4.2, "in_ωB97M-V": {"set_by": "the products' parting", "ΔH_kJ_per_mol": 362, "log10_of_the_prefactor_of_exp(−ΔH/RT)_per_s": 16.7}}}, "species": [{"species": "CuF2", "name": "copper difluoride", "formula": "CuF2", "spin": "doublet", "⟨S²⟩_in_ωB97M-V": 0.752, "starts_relaxed": {"by the learned potential": 8, "by DFT, until clearly higher": 3}, "in_PBE0-D3(BJ)": {"bonds_to_the_centre": [{"ligand": "F", "count": 2, "distances_Å": {"Cu–F": 1.717}, "bond_order": 0.44, "relaxed_force_constant_N_per_m": 429, "ligand's_intrinsic_charge_e": -0.74}], "angles_degrees": {"F–Cu–F": [180]}, "centre's_charge_e": {"intrinsic": 1.48, "Bader": 1.39}, "centre's_intrinsic_spin_population": 0.91, "dipole_moment_D": 0.0, "highest_filled_level_eV": -9.98, "orbital_gap_eV": 4.24, "zero_point_energy_kJ_per_mol": 10.7, "entropy_at_298_K_J_per_mol_K": 256, "strongest_harmonic_infrared_bands_[cm⁻¹,km/mol]": [[192, 85], [769, 186]], "atoms_Å": "Cu 0.000 0.000 0.000; F 1.605 -0.151 0.592; F -1.605 0.151 -0.592"}}, {"species": "CuF", "name": "copper monofluoride", "formula": "CuF", "spin": "singlet", "spins_tried": ["singlet", "triplet"], "starts_relaxed": {"by the learned potential": 14, "by DFT, until clearly higher": 2}, "in_PBE0-D3(BJ)": {"bonds_to_the_centre": [{"ligand": "F", "count": 1, "distances_Å": {"Cu–F": 1.744}, "bond_order": 0.54, "relaxed_force_constant_N_per_m": 330, "ligand's_intrinsic_charge_e": -0.72}], "centre's_charge_e": {"intrinsic": 0.72, "Bader": 0.69}, "dipole_moment_D": 4.99, "highest_filled_level_eV": -7.45, "orbital_gap_eV": 4.41, "zero_point_energy_kJ_per_mol": 3.7, "entropy_at_298_K_J_per_mol_K": 226, "strongest_harmonic_infrared_bands_[cm⁻¹,km/mol]": [[619, 56]], "atoms_Å": "Cu 0.000 0.000 0.000; F -0.003 0.625 1.628"}}, {"species": "F", "name": "fluorine atom", "formula": "F", "smiles": "[F]", "spin": "doublet", "⟨S²⟩_in_ωB97M-V": 0.752}], "notes_on_the_results": {"doubts": ["The DFT code warned of CuF2 in r²SCAN-D4 (unstable start), so that method's value is less sure.", "CCSD(T) is unsure for CuF, whose T1 diagnostic is 0.040."]}, "run_times": ["search over shapes, conformers and spins, with the learned potential OrbMol-v2, 2 runs (2 to 3 atoms): 11 to 13 s each on 4 vCPUs (AMD EPYC).", "PBE0-D3(BJ) relaxations and vibrations, in the DFT code, 3 runs (1 to 3 atoms): 4 to 125 s each on 4 vCPUs (AMD EPYC).", "single points in four functionals, with PBE0's charges and bond orders, in the DFT code, 3 runs (1 to 3 atoms): 3 to 95 s each on 4 vCPUs (AMD EPYC).", "CCSD(T) in a triple-zeta basis, and MP2 in a quadruple-zeta one, in the DFT code, 3 runs (1 to 3 atoms): 4 to 59 s each on 4 vCPUs (AMD EPYC).", "PBE0-D3(BJ) single points of the two unrelaxed fragments, in the DFT code (2 atoms): 14 s on 4 vCPUs (AMD EPYC)."]}